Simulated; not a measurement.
{"formula": "Ca2V(HPO4)2(PO4)·H2O", "space_group": "C2/c", "property": "a calculation that gave no result", "of": {"calculation": "magnetocrystalline anisotropy", "settings": {"functional": "r2SCAN", "self-consistent": false}}, "method": {"name": "magnetocrystalline anisotropy, for the crystal as relaxed in r²SCAN+U (U = 1 eV on V)", "program": "dft"}, "notes": ["The remaining notes are on the crystal's structure and ground state.", "In our tests on oxides, the gap in r²SCAN with a U missed measured ones by 0.5 eV on average, and was about as often too wide as too narrow.", "r²SCAN+U can choose the wrong magnetic order, or give one to a crystal that really has none."], "caution": "The crystal's structure or ground state is in some doubt; see the notes after the results.", "structure": {"cell": {"a": 7.499, "b": 15.507, "c": 9.109, "beta": 113.15}, "sites": [["Ca", "8f", 0.2277, 0.0089, 0.937], ["V", "4c", 0.25, 0.25, 0], ["H", "8f", 0.0785, 0.1362, 0.2115], ["H", "8f", 0.1156, 0.3052, 0.4521], ["P", "4e", 0, 0.6035, 0.25], ["P", "8f", 0.1714, 0.1515, 0.6507], ["O", "4e", 0, 0.0998, 0.25], ["O", "8f", 0.0396, 0.2238, 0.5524], ["O", "8f", 0.0357, 0.452, 0.6272], ["O", "8f", 0.0874, 0.0606, 0.6194], ["O", "8f", 0.1571, 0.3558, 0.4083], ["O", "8f", 0.1869, 0.3433, 0.8416], ["O", "8f", 0.2524, 0.334, 0.1683]], "relaxed_in": "r²SCAN+U (U = 1 eV on V)", "starting_structure": "a measured one from the Crystallography Open Database"}, "ground_state": {"method": "r²SCAN+U", "program": "dft", "energy_above_hull_meV_per_atom": 6, "magnetic_order": "ferromagnetic", "kind_of_order_is_decided_in_this_method": false}, "notes_on_the_results": {"notes": ["The anisotropy is not settled, since spin–orbit coupling cants the spins or mixes the levels too strongly for second variation to hold. Second variation gives K = 0.0079 MJ/m³, which isn't given as a value. Spin–orbit coupling is added to the collinear state by second variation. In r²SCAN the spin moments within atomic spheres are V 1.54 μB. This calculation leaves out the U, so its moments and gap differ from the ground state's. The net spin moment gives μ₀M = 0.10 T. Without spin–orbit coupling, and on a rough k-mesh, the gap is about 1.0 eV. The finest k-mesh has 216 points, with 259 empty bands and a smearing of 0.05 eV.", "The remaining notes are on the crystal's structure and ground state.", "The magnetic order is undecided, since the lowest states are too close to rank with confidence."]}, "run_times": {"this_calculation": ["r²SCAN single point with force-theorem magnetic anisotropy, 2 runs (46 atoms, 3×3×3 k-mesh, spin-polarised): 3.9 min and 6.4 min (6×6×6 k-mesh for the non-self-consistent bands) on 16 vCPUs (AMD EPYC).", "pymatgen, Ewald sums of magnetic dipoles: 1 s on 4 vCPUs (AMD EPYC).", "Together these used 2.7 vCPU-hours."]}}